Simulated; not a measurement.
{"formula": "Cu4MnSi2S7", "space_group": "C2", "property": "electronic permittivity and Born charges", "method": {"name": "HSE06 perturbation theory, with the ions held, on the structure from r²SCAN, in its magnetic order and averaged over that order's domains", "program": "dft", "known_error": "In our tests of HSE06 on 15 magnetic insulators, beside four in which it gave no value or didn't finish, the electronic permittivity was typically 6% from the measured one, and no crystal's mean error was much over 10%, except in two compounds of Eu, whose values were 20 and 51% too high."}, "notes": ["The indices and the reflectance, at normal incidence, hold well below the gap and above the vibrations, and the polarisability is by Clausius and Mossotti's relation. A single permittivity is a mean over directions, and the single index and the reflectance follow from the mean electronic permittivity. The principal indices are listed lowest first, and the birefringence is their spread.", "Tensors have x along a and y in the plane of a and b, and a Born tensor is that of the atom at its site's listed position, with a row for each direction of the field. An element's sites are numbered in the structure's order.", "The structure's stability wasn't tested in HSE06.", "The remaining notes are on the crystal's structure and ground state.", "r²SCAN can choose the wrong magnetic order, or give one to a crystal that really has none."], "caution": "Some of these results are doubtful; see the notes after them.", "values": {"electronic_permittivity": 6.28, "refractive_index": 2.51, "principal_refractive_indices": [2.494, 2.5, 2.526], "birefringence": 0.031, "reflectance_below_the_gap": 0.185, "electronic_polarisability_Å3_per_formula_unit": 38.2, "electronic_permittivity_tensor": [[6.27, 0, 0.07], [0, 6.25, 0], [0.07, 0, 6.33]], "born_charges_e": [{"site": "Cu1", "mean": 0.7, "tensor": [[0.7, -0.02, -0.02], [0.13, 0.76, -0.05], [-0.02, -0.01, 0.64]]}, {"site": "Cu2", "mean": 0.71, "tensor": [[0.68, 0, 0.04], [0, 0.68, 0.05], [0.03, -0.07, 0.77]]}, {"site": "Mn", "mean": 2.15, "tensor": [[1.8, 0, -0.31], [0, 2.38, 0], [-0.31, 0, 2.27]]}, {"site": "Si", "mean": 3.03, "tensor": [[3.17, 0.06, 0.06], [0.04, 2.82, -0.1], [0.07, 0.01, 3.1]]}, {"site": "S1", "mean": -1.59, "tensor": [[-1.07, 0, -0.61], [0, -1.3, 0], [-0.58, 0, -2.39]]}, {"site": "S2", "mean": -1.63, "tensor": [[-1.72, -0.55, 0.31], [-0.42, -1.68, 0.52], [0.19, 0.47, -1.48]]}, {"site": "S3", "mean": -1.64, "tensor": [[-1.38, -0.04, -0.12], [-0.14, -1.71, 0.71], [0.05, 0.75, -1.83]]}, {"site": "S4", "mean": -1.45, "tensor": [[-1.81, -0.42, 0.19], [-0.43, -1.4, 0.09], [0.13, 0.13, -1.14]]}]}, "structure": {"cell": {"a": 11.522, "b": 5.324, "c": 8.298, "beta": 99.52}, "sites": [["Cu", "4c", 0.1403, -0.0003, 0.4359], ["Cu", "4c", 0.2091, 0.5, 0.1424], ["Mn", "2a", 0, 0.0166, 0], ["Si", "4c", 0.077, 0.5215, 0.7108], ["S", "2b", 0, 0.2788, 0.5], ["S", "4c", 0.0645, 0.7381, 0.2262], ["S", "4c", 0.1471, 0.2765, 0.9074], ["S", "4c", 0.215, 0.741, 0.6469]], "relaxed_in": "r²SCAN", "starting_structure": "a guess, made by putting other elements into another crystal's structure, and relaxing or resizing it with learned potentials"}, "ground_state": {"method": "r²SCAN", "program": "dft", "energy_above_hull_meV_per_atom": 0, "magnetic_order": "antiferromagnetic"}, "notes_on_the_results": {"notes": ["Those differ slightly, which adds to the error of any difference between the runs, and can by itself fail a check.", "The field's first k-mesh was too coarse, so HSE06's response is from a finer one.", "The remaining notes are on the crystal's structure and ground state.", "Without a U, the gap in r²SCAN of a compound with moments on an open d shell can be several times too narrow."]}, "run_times": {"this_property": ["HSE06 single point (28 atoms, 12 k-points, spin-polarised): 79 s on 16 vCPUs (Intel Xeon).", "HSE06 DFPT permittivity and Born charges with their ground state (28 atoms, 12 k-points, spin-polarised): 51 min on 32 vCPUs (Intel Xeon).", "PBEsol+U single point, 2 runs (28 atoms, spin-polarised): 16 s (18 k-points) and 81 s (90 k-points) on 16 vCPUs.", "PBEsol+U single point with band energies, 2 runs (28 atoms, 90 k-points, spin-polarised): 24 s (bands at 7 k-points) and 2.8 min (bands at 109 k-points) on 16 vCPUs.", "PBEsol+U DFPT permittivity and Born charges with their ground state (28 atoms, 12 k-points, spin-polarised): 4.3 min on 16 vCPUs (Intel Xeon).", "PBEsol+U DFPT permittivity and Born charges with their ground state (28 atoms, 60 k-points, further k-points of its own for the field's response, spin-polarised): 3.5 min on 16 vCPUs (AMD EPYC).", "HSE06 DFPT permittivity and Born charges with their ground state (28 atoms, 40 k-points, further k-points of its own for the field's response, spin-polarised): 1.8 h on 32 vCPUs (Intel Xeon).", "Together these used 89 vCPU-hours."]}}